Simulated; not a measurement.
{"material": "amorphous Sc₀.₈La₀.₂O₁.₀₉N₀.₂₇ on GaN", "family": "amorphous insulators on GaN and silicon carbide", "design": {"channel": "GaN", "host": "Sc", "guest": "La", "share": 0.2, "nitrogen": 0.2}, "what": "one cell of amorphous Sc₀.₈La₀.₂O₁.₀₉N₀.₂₇", "formula": "La9Sc35N12O48", "method": "Quenched from the melt with the learned potential PET-MAD, which also gave the vibrations, and relaxed with its cell in r²SCAN (our DFT code). The gap with vibrations is from one snapshot, so its difference from the gap at rest is noisy. A gap is at Γ. It passes over one filled level for every 20 anions, and up to as many empty ones that are spread over fewer than ten atoms. The optical permittivity is from r²SCAN in VASP.", "check_against_measurements": {"summary": "Barriers for holes were compared with 18 photoemission values from three groups, mostly of simple oxides on GaN. A change of insulator within one group's values was 0.63 eV off, against 1.03 eV for predicting no change, but among the metal oxides alone it was hardly better than predicting no change. Barriers for electrons failed the same check (1.6 eV off, no better than no change), and oxynitrides, the interface's own dipole and the other properties are unchecked.", "properties": {"barrier for holes": {"bar": "missed, with an error in a change of 0.63 eV, where 0.5 was allowed and predicting no change gives 1.03", "least_change_taken_as_resolved": "0.65 eV"}}, "failed": {"barrier for electrons": "an error in a change of 1.63 eV, against a bar of 0.50 and 1.60 for predicting no change"}}, "known_limit": "Against 12 measured cases on GaN and SiC, ten of this method's conduction edges were within about 0.8 eV, as often high as low. MgO's was about 3 eV too low, and that of an oxide of Al and Ti 1.5 eV too high. So a change in the barrier for electrons between insulators was no better than predicting none.", "caveats": ["By our own rule, a cell is partly crystallised if its cations' strongest Bragg peak is over half a perfect crystal's. Glassy ones have 0.15 to 0.4 of it, and some lie between.", "The hybrid's gaps of these glasses can miss those of real films by about 2 eV either way. Silica's is 9.9 eV against a measured 8.9 (Afanas'ev and Stesmans, 2000), and MgO's barriers on GaN are 2.3 eV for holes and 0.1 for electrons, against a measured 1.2 and 2.8 (Supardan and colleagues, 2019)."], "quench_ps": 14.7, "partly_crystallised": false, "gap_ev": {"r2scan": 3.225, "hse06": 4.052, "dielectric_dependent_pbe0": 4.482, "dielectric_dependent_pbe0_with_vibrations": 4.361}, "cations": {"La": {"anions_around": 6.667, "median_bond_angstrom": 2.485}, "Sc": {"anions_around": 5.457, "median_bond_angstrom": 2.105}}, "largest_force_left_ev_angstrom": 0.049, "structure_from_learned_potential": {"lattice_angstrom": [[11.292, 0.0, 0.0], [0.0, 11.292, 0.0], [0.0, 0.0, 11.292]], "sites_fractional": [["O", 0.6281, 0.4375, 0.5352], ["O", 0.2044, 0.6306, 0.5863], ["O", 0.7489, 0.1653, 0.8775], ["Sc", 0.5051, 0.8695, 0.8977], ["O", 0.7609, 0.5737, 0.2425], ["O", 0.1632, 0.6315, 0.8689], ["Sc", 0.6172, 0.7162, 0.2842], ["Sc", 0.5194, 0.3292, 0.6678], ["Sc", 0.6459, 0.4829, 0.1404], ["O", 0.3433, 0.3452, 0.2862], ["Sc", 0.7686, 0.2043, 0.7009], ["O", 0.528, 0.6302, 0.153], ["N", 0.1743, 0.9837, 0.2459], ["Sc", 0.809, 0.9285, 0.35], ["Sc", 0.7831, 0.9187, 0.0534], ["O", 0.6882, 0.3626, 0.756], ["Sc", 0.8869, 0.6939, 0.1705], ["Sc", 0.7933, 0.4617, 0.6462], ["O", 0.5606, 0.4485, 0.2967], ["O", 0.6525, 0.0689, 0.1137], ["La", 0.5441, 0.1534, 0.9416], ["Sc", 0.3362, 0.7228, 0.4534], ["Sc", 0.3974, 0.7585, 0.1164], ["O", 0.6444, 0.3216, 0.0525], ["N", 0.1179, 0.2648, 0.208], ["N", 0.1306, 0.4057, 0.9797], ["Sc", 0.5478, 0.9733, 0.2196], ["O", 0.9286, 0.9745, 0.8433], ["O", 0.0602, 0.9687, 0.6089], ["N", 0.7331, 0.8345, 0.2127], ["La", 0.054, 0.2344, 0.6095], ["O", 0.8168, 0.0718, 0.5959], ["O", 0.1672, 0.3919, 0.7093], ["O", 0.1838, 0.1114, 0.4631], ["Sc", 0.7608, 0.2064, 0.146], ["O", 0.867, 0.5511, 0.494], ["La", 0.2497, 0.2507, 0.8579], ["N", 0.9099, 0.7789, 0.017], ["O", 0.9526, 0.7486, 0.7007], ["La", 0.055, 0.5592, 0.3821], ["N", 0.447, 0.3093, 0.8335], ["O", 0.9982, 0.7553, 0.2921], ["O", 0.4193, 0.0902, 0.2689], ["Sc", 0.7293, 0.4573, 0.3884], ["Sc", 0.8, 0.1716, 0.4342], ["La", 0.7901, 0.6991, 0.8524], ["La", 0.583, 0.9738, 0.5986], ["O", 0.3487, 0.1936, 0.0418], ["O", 0.947, 0.2413, 0.7786], ["O", 0.8804, 0.2985, 0.0355], ["Sc", 0.2877, 0.4572, 0.577], ["O", 0.6526, 0.6955, 0.4558], ["Sc", 0.0142, 0.3793, 0.1116], ["Sc", 0.0702, 0.4854, 0.8238], ["N", 0.1983, 0.8474, 0.4512], ["N", 0.7413, 0.2918, 0.3088], ["O", 0.4195, 0.5247, 0.701], ["Sc", 0.2472, 0.9963, 0.626], ["O", 0.8985, 0.8508, 0.4851], ["O", 0.3869, 0.3141, 0.5415], ["O", 0.7008, 0.6115, 0.6785], ["O", 0.8871, 0.069, 0.0861], ["Sc", 0.1018, 0.7806, 0.6079], ["La", 0.4775, 0.5021, 0.9127], ["O", 0.8511, 0.3056, 0.5591], ["O", 0.4204, 0.711, 0.8908], ["O", 0.7337, 0.8452, 0.673], ["Sc", 0.0592, 0.9767, 0.4278], ["O", 0.4357, 0.7499, 0.6092], ["La", 0.5169, 0.2545, 0.3852], ["Sc", 0.5447, 0.6021, 0.5772], ["O", 0.2003, 0.1314, 0.7157], ["Sc", 0.3961, 0.5208, 0.2708], ["O", 0.6663, 0.0326, 0.3855], ["O", 0.1301, 0.0553, 0.0063], ["O", 0.6092, 0.1893, 0.598], ["Sc", 0.7989, 0.7179, 0.5583], ["Sc", 0.2082, 0.2604, 0.3651], ["O", 0.6723, 0.849, 0.9353], ["N", 0.9262, 0.072, 0.3403], ["Sc", 0.925, 0.1331, 0.9176], ["O", 0.216, 0.7622, 0.0873], ["Sc", 0.04, 0.0925, 0.1823], ["O", 0.4997, 0.0046, 0.7892], ["O", 0.1453, 0.3903, 0.4651], ["O", 0.2393, 0.6336, 0.3083], ["O", 0.3953, 0.012, 0.5299], ["O", 0.4074, 0.5568, 0.4557], ["Sc", 0.8916, 0.9325, 0.6723], ["Sc", 0.1631, 0.799, 0.258], ["Sc", 0.7715, 0.3772, 0.9131], ["Sc", 0.29, 0.0375, 0.1049], ["O", 0.0239, 0.5486, 0.1694], ["La", 0.0849, 0.8551, 0.9207], ["Sc", 0.2744, 0.3345, 0.1183], ["O", 0.6923, 0.5331, 0.9681], ["N", 0.4382, 0.8211, 0.2993], ["O", 0.2202, 0.8414, 0.7307], ["Sc", 0.1827, 0.5819, 0.0456], ["Sc", 0.3213, 0.9799, 0.3728], ["O", 0.8893, 0.4923, 0.808], ["Sc", 0.3213, 0.6902, 0.7394], ["N", 0.3389, 0.5038, 0.0879], ["N", 0.4354, 0.9277, 0.0579]]}, "structure_after_r2scan": {"lattice_angstrom": [[11.149, 0.082, 0.28], [0.082, 11.386, -0.05], [0.28, -0.05, 11.349]], "sites_fractional": [["O", 0.6325, 0.4411, 0.5354], ["O", 0.2052, 0.6291, 0.5897], ["O", 0.7475, 0.1629, 0.8755], ["Sc", 0.5099, 0.8696, 0.8959], ["O", 0.7608, 0.5741, 0.2374], ["O", 0.1695, 0.6319, 0.8696], ["Sc", 0.6135, 0.7188, 0.2864], ["Sc", 0.5215, 0.3352, 0.665], ["Sc", 0.648, 0.488, 0.1356], ["O", 0.3428, 0.3434, 0.2818], ["Sc", 0.7685, 0.2077, 0.7], ["O", 0.5275, 0.6285, 0.1576], ["N", 0.1721, 0.9846, 0.2528], ["Sc", 0.8062, 0.9295, 0.348], ["Sc", 0.7883, 0.9174, 0.0484], ["O", 0.6881, 0.3671, 0.7567], ["Sc", 0.8895, 0.6934, 0.1716], ["Sc", 0.7942, 0.4643, 0.6402], ["O", 0.5631, 0.4438, 0.294], ["O", 0.6507, 0.0734, 0.1126], ["La", 0.5445, 0.1559, 0.9444], ["Sc", 0.3373, 0.7227, 0.454], ["Sc", 0.3989, 0.7561, 0.1197], ["O", 0.6459, 0.3251, 0.052], ["N", 0.1153, 0.2665, 0.2073], ["N", 0.1343, 0.4073, 0.9781], ["Sc", 0.5495, 0.9704, 0.2152], ["O", 0.9241, 0.9685, 0.8497], ["O", 0.0539, 0.9616, 0.6139], ["N", 0.7267, 0.8394, 0.2112], ["La", 0.0584, 0.2423, 0.6134], ["O", 0.8163, 0.071, 0.6001], ["O", 0.1728, 0.3906, 0.71], ["O", 0.1773, 0.1118, 0.4691], ["Sc", 0.7591, 0.2089, 0.1427], ["O", 0.8668, 0.5517, 0.4874], ["La", 0.252, 0.2459, 0.8582], ["N", 0.9144, 0.7739, 0.0164], ["O", 0.941, 0.7433, 0.6889], ["La", 0.0568, 0.5516, 0.3791], ["N", 0.4473, 0.3118, 0.8344], ["O", 0.9935, 0.7577, 0.2923], ["O", 0.4149, 0.089, 0.2702], ["Sc", 0.7282, 0.4579, 0.381], ["Sc", 0.799, 0.1724, 0.4368], ["La", 0.7927, 0.6953, 0.8513], ["La", 0.5798, 0.981, 0.5999], ["O", 0.3465, 0.1911, 0.0423], ["O", 0.9383, 0.2483, 0.7829], ["O", 0.8843, 0.2969, 0.0306], ["Sc", 0.2898, 0.4591, 0.5733], ["O", 0.6534, 0.6994, 0.4544], ["Sc", 0.0123, 0.3789, 0.1101], ["Sc", 0.0761, 0.4886, 0.8247], ["N", 0.1947, 0.8451, 0.4536], ["N", 0.748, 0.2908, 0.3089], ["O", 0.4199, 0.5239, 0.6983], ["Sc", 0.2375, 0.9933, 0.6288], ["O", 0.8881, 0.8589, 0.4856], ["O", 0.3935, 0.3157, 0.5415], ["O", 0.6975, 0.6132, 0.6791], ["O", 0.8879, 0.0694, 0.0851], ["Sc", 0.1015, 0.7776, 0.6106], ["La", 0.4841, 0.5022, 0.9067], ["O", 0.8563, 0.3037, 0.5596], ["O", 0.4257, 0.7122, 0.8865], ["O", 0.7213, 0.8472, 0.6761], ["Sc", 0.0523, 0.9771, 0.4341], ["O", 0.4319, 0.7494, 0.6075], ["La", 0.5184, 0.2494, 0.382], ["Sc", 0.5454, 0.6049, 0.5761], ["O", 0.1873, 0.1262, 0.7244], ["Sc", 0.3972, 0.517, 0.2704], ["O", 0.6639, 0.0393, 0.3872], ["O", 0.1378, 0.0465, 0.0126], ["O", 0.6143, 0.195, 0.5933], ["Sc", 0.7967, 0.7214, 0.5575], ["Sc", 0.2067, 0.2531, 0.3584], ["O", 0.6763, 0.8486, 0.9373], ["N", 0.9246, 0.0691, 0.3408], ["Sc", 0.9213, 0.1314, 0.914], ["O", 0.2174, 0.7607, 0.0921], ["Sc", 0.0375, 0.092, 0.1848], ["O", 0.4972, 0.0089, 0.7955], ["O", 0.1497, 0.3876, 0.4636], ["O", 0.2426, 0.6348, 0.3106], ["O", 0.391, 0.0082, 0.5307], ["O", 0.4112, 0.5577, 0.4533], ["Sc", 0.8819, 0.9312, 0.6785], ["Sc", 0.1612, 0.7996, 0.2642], ["Sc", 0.7809, 0.3762, 0.9058], ["Sc", 0.2924, 0.0354, 0.1094], ["O", 0.0259, 0.5474, 0.1691], ["La", 0.0919, 0.8575, 0.9274], ["Sc", 0.2772, 0.3369, 0.1166], ["O", 0.6979, 0.5326, 0.9637], ["N", 0.4376, 0.8223, 0.3004], ["O", 0.2146, 0.8397, 0.7333], ["Sc", 0.1839, 0.5825, 0.046], ["Sc", 0.3208, 0.9765, 0.3752], ["O", 0.8951, 0.4931, 0.7992], ["Sc", 0.3212, 0.6891, 0.7424], ["N", 0.3413, 0.5044, 0.0871], ["N", 0.4395, 0.9242, 0.0611]]}, "run_times": ["r²SCAN and HSE06 on the channel's crystal in our DFT code (4 atoms): 11 s on 16 vCPUs (Intel Xeon).", "melt, quench and vibrations of the glass with PET-MAD, 6 runs (104 atoms): 1,725 to 2,470 s each on 4 vCPUs (AMD EPYC).", "r²SCAN relaxation of the glass in our DFT code, 6 runs (104 atoms): 177 to 760 s each on 16 vCPUs (Intel Xeon).", "levels of the glass in our DFT code, once with HSE06 and twice with dielectric-dependent PBE0, 6 runs (104 atoms): 423 to 612 s each on 16 vCPUs (Intel Xeon).", "melt and quench of the insulator on the channel with PET-MAD, 10 runs (285 atoms): 744 to 4,733 s each on 16 vCPUs (AMD EPYC, Intel Xeon).", "r²SCAN relaxation of the stack in our DFT code, 10 runs (375 atoms): 665 to 1,162 s each on 16 vCPUs (Intel Xeon)."]}